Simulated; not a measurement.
{"formula": "La2Fe2Si2B", "space_group": "C2/m", "property": "magnetocrystalline anisotropy and orbital moments", "method": {"name": "r²SCAN with spin–orbit coupling, in the projected form, by second variation, summed by tetrahedra", "program": "dft", "known_error": "On 20 ferromagnetic metals in our tests, given their measured structures and orders, it had the measured easy direction for 16 and the anisotropy constant within a factor of two for 10, but another order can reverse its sign. r²SCAN has no unique form for spins that can tilt. On 60 random magnets with small cells, in the DFT code but with smearing, older PAW data and coarser k-meshes, the spin–orbit part in its multicollinear form, which we trust less, differed from the projected form's by a median of 21%, and had the other sign for 6. In the projected form, second variation came within 10% of self-consistent runs for 56 of the 58 of those that had both."}, "notes": ["The anisotropy is for 0 K, and includes the dipolar energy. We haven't tested the orbital moments against measurements.", "The remaining notes are on the crystal's structure and ground state.", "r²SCAN puts the magnetic metals Cr, Fe and Co too low in energy beside many of their compounds, so one that has been made can seem unstable, most of all where that element is among its competing phases.", "r²SCAN can give a metal moments that are too large, or that the real one lacks, and can choose the wrong order."], "values": {"anisotropy_constant_MJ_per_m3": 0.26, "anisotropy_energy_meV_per_magnetic_atom": 0.11, "easy_axis": "[0.88 0 1]", "hard_axis": "b", "direction_is_clear_of_the_k_point_error": true, "orbital_moments_μB": {"spins along [0.88 0 1]": {"Fe": 0.042, "Si": 0.0}, "spins along [−0.12 0 1]": {"Fe": 0.042, "Si": -0.002}}}, "structure": {"cell": {"a": 11.217, "b": 4.155, "c": 7.269, "beta": 129.72}, "sites": [["La", "4i", 0.4425, 0, 0.6969], ["Fe", "4i", 0.1999, 0, 0.0883], ["Si", "4i", 0.1912, 0, 0.7624], ["B", "2a", 0, 0, 0]], "relaxed_in": "r²SCAN", "starting_structure": "a guess, made by putting other elements into a structure that a learned potential had relaxed, and scaling its cell"}, "ground_state": {"method": "r²SCAN", "program": "dft", "energy_above_hull_meV_per_atom": 101, "magnetic_order": "antiferromagnetic"}, "notes_on_the_results": {"notes": ["In the calculated order, spins are opposed in all of the Fe–Fe pairs at 3.01 Å and in all at 3.79 Å. The real crystal's pattern can be another.", "Spin–orbit coupling is added to the collinear state by second variation. In r²SCAN the spin moments within atomic spheres are Fe ±1.40 μB.", "The easiest direction is [0.88 0 1]. Spins along [−0.12 0 1] cost 0.108 meV per magnetic atom more, and along b, the hardest, 0.282. The barrier between the first two is K = 0.265 MJ/m³, to within about 0.035 from the k-points and how they are summed.", "In meV per magnetic atom, the energy along [−0.12 0 1] less that along [0.88 0 1] is made of +0.118 from spin–orbit coupling in second variation with smearing, −0.013 from removing the smearing and +0.003 from the dipolar fields between the atoms (without a sample's shape). Half the change in each element's spin–orbit energy is La +0.063, Fe +0.048, Si +0.001, B +0.000. That splits what two elements cause together equally between them, and would add up to the first part if second order were exact.", "Orbital moments are means over a site's atoms, projected on orthogonalised (Löwdin) atomic orbitals, in second variation, and positive where parallel to the atom's spin.", "The dipolar part is summed over the spin density of the run without spin–orbit coupling. It leaves out each atom's field on itself, taking an atom to be all the points that lie nearest to it. With touching spheres as the atoms, it would be +0.002 meV per magnetic atom, in place of +0.003.", "In its projected form, r²SCAN sees the spin density only along the direction that is being tested, so a tilt of the spins away from that direction has no exchange field.", "The finest k-mesh has 8,100 points. The directions' energies are summed on it by tetrahedra, which have no smearing but converge more slowly with the k-mesh. The density, the spin and orbital moments and the elements' shares have a Gaussian smearing of 0.1 eV. The PAW data and the cutoff, of 561 eV, are the defaults of the DFT code."]}, "run_times": {"this_property": ["r²SCAN single point (7 atoms, 300 k-points, spin-polarised): 66 s on 4 vCPUs (Intel Xeon).", "NumPy and SciPy, dipolar sum over the spin density: 4 s on 4 vCPUs (Intel Xeon).", "r²SCAN single point with force-theorem magnetic anisotropy, continued from the converged state, 2 runs (7 atoms, 300 k-points, spin-polarised): 8.2 min (2,400-point k-mesh for the non-self-consistent bands) and 21 min (8,100-point k-mesh for the non-self-consistent bands) on 4 vCPUs (Intel Xeon).", "Together these used 2.0 vCPU-hours."]}}